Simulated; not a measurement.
{"fragment": "Si2Cl6", "formula": "Si2Cl6", "covered_by": "acac*, 5 in the cell, or 3.4 a nm²", "abbreviations": {"acac": "acetylacetonate, C5H7O2"}, "face": "CoSi₂(111)", "about": "Part of a network of reactions for the thermal atomic layer deposition of CoSi2 on itself. The slab was cut from the crystal at rev-vdW-DF2's lattice (a = 5.349 Å), and is 10.7 Å thick, with its lowest 50% of atoms held and Si outermost. In rev-vdW-DF2 it had the lowest surface energy of 18 endings of 9 low-index faces that aren't polar, each in its smallest cell, at chemical potentials midway between those of the film's equilibria with its two neighbouring solids. In rev-vdW-DF2's tests of this slab with Cl, CO and an adatom, a finer k-mesh than the energies' moved an energy of adsorption by up to 0.02 eV (1.6%), a wider cell (where the site was the same) by 0.01 eV (1.2%), and more held layers by 0.09 eV (7.5%), where the percentages are of those energies' mean size.", "method": "Plane-wave PAW DFT in our DFT code. rev-vdW-DF2 made the structures and vibrations, from starts that learned potentials proposed, and r²SCAN+rVV10, optB88-vdW and RPBE are single points on those structures. optB88-vdW is close kin to rev-vdW-DF2, so their agreement shows little. RPBE has no dispersion, so it binds large fragments too weakly, to the slab and to each other. A star marks what is adsorbed. Energies are electronic, with no zero-point energy unless they say so. PET-MAD ran with D3 dispersion. The slab is Co48Si96, with its lowest 72 atoms held, in a cell of 1.49 nm² by 32.5 Å, with a dipole correction. Its k-mesh is 2×2 shifted for structures and 3×3 shifted for energies, which are extrapolated from a Gaussian smearing of 0.2 eV. Each energy had a search for lower electronic states. rev-vdW-DF2's also tested for a magnet, and the other methods have spin only where it found one. In a bond or a structure the slab's atoms are marked (s) and the layer's (l), and z is from the slab's highest atom under the layer alone. Atoms count as bonded within 1.22 times the sum of their covalent radii plus 0.1 Å, and hollows of different stacking aren't told apart. Wavenumbers are with the slab held still, so by the reduced mass the stretch of a bond to one of its atoms is too low, by up to about half where that atom is much the lighter. The layer is held still too, so the stretch of a heavy atom's bond to one of its light atoms can be several times too low. The layer's copies are spectators, and whatever the equation names is added to them. Every structure has that same count, which stay whole on the slab but are arranged anew, and its energy is taken against the layer alone, as its own search arranged it, which needn't be the lowest way. What is added can squeeze the spectators into the rest of a small cell, which can cost more than on a wide face at this coverage. Only a metal atom that is added, bare or in a complex, may bond to spectators, and not if one of its ligands is their like. Any other bond to one counts as another species, and so as another step. Whether such a layer would form, or last at a process's temperature, isn't tested here.", "the_layer_alone_in_rev-vdW-DF2": {"copies_by_their_bonds": {"O to 1 Si (×2)": 5}}, "known_errors": ["Against 9 binding energies of H, O and small molecules on Ru, Rh and Ir, derived from measurements, the mean absolute error was 0.33 eV (29% of the mean size) in rev-vdW-DF2, 0.49 (43%) in r²SCAN+rVV10, 0.33 (29%) in optB88-vdW and 0.29 (25%) in RPBE. In rev-vdW-DF2, all of them were too strong. RPBE's error is mostly that of NH₃ and two alkanes, which it binds too weakly or not at all. In rev-vdW-DF2, 7 differences between them of over 0.2 eV (0.61 on average) were 25% off, and 100% had the right sign. So rev-vdW-DF2 missed our pass mark (0.2 eV and 25%, with differences under 50% off and 85% right in sign). Trends between faces are barely tested. No measured case had a halogen, a precursor or a large ligand, or was on Mo or a compound.", "That check is of clean faces. Among spectators only two values were checked, water's binding among O on Ru and CO's barrier to burning among O on Rh (with 0.44 of a layer, against the measured 0.5), and the mean absolute error was 0.18 eV (20% of the mean size) in rev-vdW-DF2, 0.33 (37%) in r²SCAN+rVV10, 0.18 (21%) in optB88-vdW and 0.27 (30%) in RPBE. These are too few for a pass.", "A lower arrangement may exist. A fragment that is no step's reactant has seldom had such a start.", "Of 161 random states and tops on covered faces, a search twice as long from another seed found one lower by over 0.1 eV for 29 (18%), by 1.12 eV at most, and only a higher one for 25. It found one for 1 of the 2 that had none.", "In 14 random cases with no spin in the narrower cells, VASP's r²SCAN+rVV10 gave the saddles' heights over their two ends within 0.008 eV of this program's on average (1.0% of their mean size), and 0.04 eV at worst."], "search": "The learned potential PET-MAD relaxed 56 starts, and then 32 changes to the lowest. The starts brought the free molecule down onto the layer or into a hole in it, or took its poses from the clean face, so a lower form may lie behind a barrier. Some were set aside, as it bonded to a spectator (1 start); a spectator broke up (1 start). Another learned potential relaxed the lowest again. DFT relaxed 4 of the proposed structures.", "reaction": "Si2Cl6(g) → Si2Cl6*", "its_energy_eV": {"covered": {"rev-vdW-DF2": -0.44, "r²SCAN+rVV10": -0.48, "optB88-vdW": -0.65, "RPBE": 0.26, "range": "0.91 eV, 199% of their mean size (0.21 eV without RPBE)", "signs": "differ, but only by RPBE's"}, "clean": {"rev-vdW-DF2": -0.49, "r²SCAN+rVV10": -0.51, "optB88-vdW": -0.65, "RPBE": 0.37}}, "rise_from_the_clean_face_eV": {"rev-vdW-DF2": 0.05, "r²SCAN+rVV10": 0.03, "optB88-vdW": 0.0, "RPBE": -0.11, "range": "0.16 eV, of values near zero (0.05 eV without RPBE)", "signs": "differ, but only by RPBE's"}, "in_rev-vdW-DF2": {"bonded": "it lies clear of the slab", "bonded_on_the_clean_face": "no bond to the slab", "bonds_to_the_slab_Å": "none, and the nearest contact is 5.96 Å", "own_bonds_Å": {"Cl1–Si2": 2.05, "Si2–Cl3": 2.05, "Si2–Cl4": 2.05, "Si2–Si5": 2.35, "Si5–Cl6": 2.05, "Si5–Cl7": 2.05, "Si5–Cl8": 2.06}, "bader_charge_e": -0.04, "bader_charges_e": {"Cl1": -0.72, "Si2": 2.13, "Cl3": -0.72, "Cl4": -0.72, "Si5": 2.14, "Cl6": -0.72, "Cl7": -0.72, "Cl8": -0.72}, "work_function_eV": {"the_layer_alone": 2.52, "with_it": 2.68}, "wavenumbers_cm-1": "12 15 17 27 27 31 43 63 65 98 110 119 159 163 163 168 221 289 426 550 558 562 566 579", "to_the_nearest_spectators_Å": ["Cl8–H(l) 2.87", "Cl4–H(l) 2.98", "Cl7–H(l) 3.09"], "structure_Å": "Cl1 0.00 0.00 8.89; Si2 0.65 -1.10 7.28; Cl3 0.11 -3.06 7.53; Cl4 -0.21 -0.36 5.58; Si5 2.98 -0.93 7.13; Cl6 3.82 -1.11 8.99; Cl7 3.70 -2.42 5.92; Cl8 3.48 0.91 6.34; H(l) 4.24 -0.13 3.77; H(l) -2.18 -2.05 4.09; H(l) 3.65 -4.48 3.63"}, "notes": ["Some of the clean face's values are from a cell of another width."], "notes_on_the_results": {"doubts": ["Si2Cl6*, with the layer, moves an atom of the slab by about 0.93 Å, so it doesn't simply lie on the face as that was cut."]}, "run_times": ["a search for a fragment's layers with the learned potential PET-MAD (270 atoms): 12,859 s on 16 vCPUs (AMD EPYC).", "anneals by molecular dynamics, and relaxations with a learned potential, and not DFT (214 atoms): 112 s on one shared H100.", "relaxations with a learned potential, and not DFT, 2 runs (214 to 222 atoms): 5 s each on one shared H100.", "rev-vdW-DF2 relaxation of a slab in our DFT code, 9 runs (214 to 222 atoms): 522 to 4,115 s each on 16 vCPUs (AMD EPYC, Intel Xeon).", "rev-vdW-DF2 single point on a slab in our DFT code, with a search for lower electronic states, 3 runs (214 to 222 atoms): 493 to 806 s each on 32 vCPUs (AMD EPYC).", "a search for a fragment's poses with the learned potential PET-MAD (152 atoms): 1,192 s on 16 vCPUs (Intel Xeon).", "a search for a fragment's poses among spectators with the learned potential PET-MAD (222 atoms): 1,717 s on 16 vCPUs (AMD EPYC).", "r²SCAN+rVV10 single point on a slab in our DFT code, with a search for lower electronic states, 3 runs (214 to 222 atoms): 243 to 324 s each on 32 vCPUs (AMD EPYC).", "optB88-vdW single point on a slab in our DFT code, with a search for lower electronic states, 3 runs (214 to 222 atoms): 73 to 90 s each on 32 vCPUs (AMD EPYC).", "RPBE single point on a slab in our DFT code, with a search for lower electronic states, 3 runs (214 to 222 atoms): 49 to 63 s each on 32 vCPUs (AMD EPYC).", "rev-vdW-DF2 single point on a slab in our DFT code, with a search for lower electronic states, 2 runs (214 atoms): 65 to 156 s each on 16 vCPUs (AMD EPYC, Intel Xeon).", "rev-vdW-DF2 force constants of an adsorbate by finite differences in our DFT code, 2 runs (222 atoms): 885 to 1,481 s each on 16 vCPUs (AMD EPYC, Intel Xeon)."]}